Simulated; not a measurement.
{"formula": "Cs2NaAs", "space_group": "P6_3/mmc", "property": "band gap under pressure", "method": {"name": "r²SCAN+rVV10, from cells of slightly less and more volume with the shape and atoms relaxed, at 0 K", "program": "dft", "known_error": "In our tests of r²SCAN on nine mostly stiff crystals without moments, the gap's dE/d ln V was on average 1.0 eV from the measured one and its dE/dP 7 meV per GPa, though a soft crystal's error per GPa can be many times that."}, "caution": "The crystal's structure or ground state is in some doubt; see the notes after the results.", "values": {"gap_slope_with_pressure_meV_per_GPa": 145, "gap_slope_with_log_volume_eV": -1.99, "least_direct_gap_slope_with_log_volume_eV": -2.17, "hydrostatic_bulk_modulus_GPa": 13.7}, "structure": {"cell": {"a": 5.436, "c": 12.195}, "sites": [["Cs", "4f", "1/3", "2/3", 0.5898], ["Na", "2b", 0, 0, 0.25], ["As", "2c", "1/3", "2/3", 0.25]], "relaxed_in": "r²SCAN+rVV10", "starting_structure": "a calculated one, made by putting other elements into a structure from the Materials Project or the Crystallography Open Database and relaxing it with the learned potential PET-OMat"}, "ground_state": {"method": "r²SCAN+rVV10", "program": "dft", "energy_above_hull_meV_per_atom": 0, "band_gap_eV": 0.69, "magnetic_order": "none"}, "notes_on_the_results": {"notes": ["With 2% less and more volume (steps of 0.02 in ln V), and the shape and atoms relaxed, the pressure changes by +0.29 and −0.26 GPa, which is a bulk modulus of 13.7 GPa. Each 1% of volume changes a by 0.18% and c by 0.64%.", "The r²SCAN+rVV10 gap changes by +40 meV when squeezed and by −40 meV when stretched, so dE/d ln V is −1.99 eV and dE/dP is 145.1 meV per GPa.", "The least direct gap changes by +43 meV when squeezed and by −44 meV when stretched, so its dE/d ln V is −2.17 eV and its dE/dP is 157.8 meV per GPa.", "The remaining notes are on the crystal's structure and ground state.", "The crystal's relaxation moved far from the starting structure.", "At its size, the gap in r²SCAN+rVV10 is typically 20 to 40% too narrow, by our tests, and can be under half the real one."]}, "run_times": {"this_property": ["r²SCAN+rVV10 relaxation in a fixed cell, 7 runs (8 atoms, 147 k-points): from 5 s (1 step) to 14 s (3 steps) on 16 vCPUs (Intel Xeon), summing to 60 s.", "r²SCAN+rVV10 single point with band energies, 3 runs (8 atoms, 108 k-points, bands at 36 k-points): 21 to 22 s each on 4 vCPUs (Intel Xeon), summing to 64 s.", "Together these used 20 vCPU-minutes."]}}